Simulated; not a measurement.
{"formula": "Ti3PdAu", "space_group": "I4mm", "property": "phonon-limited electrical resistivity", "method": {"name": "An attempt at harmonic phonons and their coupling to the electrons by linear response in r²SCAN, without spin–orbit coupling", "program": "dft", "known_error": "In our tests, several metals that have been made had an imaginary phonon in PBEsol, and of the 48 that didn't, three had one in r²SCAN."}, "notes": ["The run wasn't on the structure given, but on the one to which it relaxes again in r²SCAN without moments.", "The remaining notes are on the crystal's structure and ground state.", "r²SCAN can give a metal moments that are too large, or that the real one lacks, and can choose the wrong order."], "structure": {"cell": {"a": 3.309, "c": 15.204}, "sites": [["Ti", "2a", 0, 0, 0], ["Ti", "2a", 0, 0, 0.2153], ["Ti", "2a", 0, 0, 0.6045], ["Pd", "2a", 0, 0, 0.7973], ["Au", "2a", 0, 0, 0.4085]], "relaxed_in": "r²SCAN", "starting_structure": "a calculated one from the Open Quantum Materials Database"}, "values": {"resistivity_300K_microohm_cm": null}, "ground_state": {"method": "r²SCAN", "program": "dft", "energy_above_hull_meV_per_atom": 72, "magnetic_order": "antiferromagnetic"}, "notes_on_the_results": {"notes": ["No value is given. The ground state has moments, which a run in PBEsol didn't keep, and this calculation is of the crystal without them.", "In r²SCAN it has an imaginary harmonic phonon, of 10.8i meV at q = (0.4, 0, 0) in the reciprocal axes of the cell that is given. The crystal may distort, or be held by its atoms' own motion, or the functional may be wrong. In that phonon, Ti has 94% of the atoms' mean square displacement. That displacement is 79% in the plane of a and b and 21% along c. Of the mean square motion between Ti and its nearest neighbours (Au, Ti and Pd), 9% is along the bonds and the rest across them. The run stops at the first plainly imaginary phonon, so any that it hadn't reached may be more so."]}, "run_times": {"this_property": ["r²SCAN single point, 2 runs (5 atoms): 6 s (100 k-points) and 14 s (1,125 k-points) on 4 vCPUs.", "r²SCAN relaxation (5 atoms, 512 k-points, 6 steps): 91 s on 4 vCPUs (AMD EPYC).", "r²SCAN DFPT electron–phonon coupling with its ground state, Boltzmann resistivity and Eliashberg equations, stopped early after an imaginary phonon (5 atoms, 200 k-points, 25-point q-mesh): 25 min on 16 vCPUs (Intel Xeon).", "Together these used 6.8 vCPU-hours."]}}